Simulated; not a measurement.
{"formula": "Ni2IrPt", "space_group": "R-3m", "property": "electric field gradients and quadrupole couplings", "method": {"name": "r²SCAN", "program": "our DFT code", "known_error": "These runs use our DFT code's usual PAW data, as the ground state did."}, "notes": ["The gradients are for atoms at rest. Vzz is the tensor's principal value of largest size. A coupling is the size of eQVzz/h, for the isotope's tabulated quadrupole moment Q (Stone, IAEA, INDC(NDS)-0833, 2021).", "Spin–orbit coupling is left out, which can move the gradients at and beside Ir and Pt. In our tests it moved some heavy elements' by next to nothing, and Bi's in Bi₂Se₃ by over half.", "We haven't compared a gradient at Pt with measurement, so the known error doesn't cover it.", "The gradients are those of the magnetic state, whose order, uneven filling of the orbitals or slight distortion can give a site a gradient or an asymmetry that the structure's symmetry forbids. Where it makes a site's atoms differ, the largest is given. An NQR line leaves out the hyperfine field of that order, which would split it.", "The remaining notes are on the crystal's structure and ground state.", "r²SCAN can give a metal moments that are too large, or that the real one lacks, and can choose the wrong order."], "caution": "Some of these results are doubtful; see the notes after them.", "values": {"sites": {"Ni": {"Vzz_1e21_V_per_m2": -1.58, "asymmetry": 0.0, "isotope": "61Ni", "quadrupole_coupling_size_MHz": 6.2, "highest_NQR_line_MHz": 3.1}, "Ir": {"Vzz_1e21_V_per_m2": 7.27, "asymmetry": 0.0, "Vzz_axis": "along c", "isotope": "191Ir", "quadrupole_coupling_size_MHz": 143, "highest_NQR_line_MHz": 71.7}, "Pt": {"Vzz_1e21_V_per_m2": 4.18, "asymmetry": 0.0}}}, "structure": {"cell": {"a": 2.679, "c": 25.097}, "sites": [["Ni", "6c", 0, 0, 0.2516], ["Ir", "3a", 0, 0, 0], ["Pt", "3b", 0, 0, 0.5]], "relaxed_in": "r²SCAN", "starting_structure": "a calculated one from the Alexandria database"}, "ground_state": {"method": "r²SCAN", "program": "our DFT code", "energy_above_hull_meV_per_atom": 40, "magnetic_order": "antiferromagnetic"}, "notes_on_the_results": {"notes": ["At Ir, a coarser mesh of k-points changes the gradient by 9%.", "By Löwdin's projections in our DFT code, Ir's d orbitals hold 7.97 electrons, and dxy + dx²−y² − (dxz + dyz)/2 − dz² is −0.15, with z along the axis of Vzz. These counts move charge from anions to cations, so they compare only between sites with like neighbours, and to about 0.03 electron. A positive imbalance makes Vzz more positive, but uneven p orbitals, which aren't counted, often outweigh it.", "The gradient at Pt is what is left of large parts that cancel.", "The gradient at Ir is less sure than the known error says.", "The gradient at Ni is less sure than the known error says. In our repeats of gradients over 0.3 × 10²¹ V/m² that passed our other checks, our DFT code's and VASP's sizes differed by over a quarter at 17 of 48 sites of Ni, against 4% of the sites of most other elements.", "At Ni and Pt, a coarser mesh of k-points may change the gradient by up to a quarter, or by 0.04 × 10²¹ V/m² where it is small."]}, "run_times": {"this_property": ["Our DFT code, r²SCAN single point with electric field gradients (8 atoms, 4,096 k-points, spin-polarised): 81 s on 16 vCPUs (Intel Xeon).", "Our DFT code, r²SCAN single point with electric field gradients on a coarser k-mesh as a check (8 atoms, 1,728 k-points, spin-polarised): 2.3 min on 4 vCPUs (Intel Xeon).", "Our DFT code, r²SCAN single point (8 atoms, 2,700 k-points, spin-polarised): 70 s on 16 vCPUs (AMD EPYC).", "Together these used 50 vCPU-minutes."]}}